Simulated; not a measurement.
{"formula": "BaPt2Sb2", "space_group": "C2/m", "property": "band gap", "method": {"name": "HSE06, without phonons or spin–orbit coupling, but for the values that name the coupling", "program": "dft", "known_error": "In our tests HSE06 closed several narrow gaps, of up to 0.3 eV, and an optical one of 0.75 eV. A zero can also be false where the real crystal has a lower symmetry."}, "values": {"band_gap_eV": 0.0, "band_gap_with_spin_orbit_eV": 0.0}, "measured": ["Measured: band gap 0 eV (monoclinic variant of CaBe2Ge2 type, a metal, no gap)."], "structure": {"cell": {"a": 6.792, "b": 6.809, "c": 10.544, "beta": 91.49}, "sites": [["Ba", "4i", 0.2452, 0, 0.2459], ["Pt", "4g", 0, 0.2126, 0], ["Pt", "4i", 0.2532, 0, 0.6198], ["Sb", "4h", 0, 0.2502, 0.5], ["Sb", "4i", 0.2769, 0, 0.8805]], "relaxed_in": "r²SCAN", "starting_structure": "a calculated one from the Open Quantum Materials Database"}, "ground_state": {"method": "r²SCAN", "program": "dft", "energy_above_hull_meV_per_atom": 0, "band_gap_eV": 0.0, "band_gap_with_spin_orbit_eV": 0.0, "magnetic_order": "none"}, "notes_on_the_results": {"notes": ["When HSE06 is made self-consistent with spin–orbit coupling, there is still no gap."]}, "run_times": {"this_property": ["HSE06 single point with band energies (10 atoms, 64 k-points, bands at 4 k-points): 2.2 min on 16 vCPUs (AMD EPYC).", "r²SCAN+SOC single point with band energies (10 atoms, 120 k-points, with a search for the band edges over many further k-points): 27 s on 16 vCPUs (AMD EPYC).", "HSE06+SOC single point with band energies (10 atoms, 64 k-points, bands at 2 k-points): 11 min on 32 vCPUs (AMD EPYC).", "Together these used 6.4 vCPU-hours."]}}